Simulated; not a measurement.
{"formula": "Pt2Si", "space_group": "I4/mmm", "property": "relaxed structure and ground state", "method": {"name": "r²SCAN", "program": "dft", "spin_orbit_shift_from": {"band gap": "r²SCAN+SOC", "formation energy": "r²SCAN+SOC"}, "in_general": "The crystal is relaxed with density functional theory in a plane-wave PAW code, using r²SCAN, a meta-GGA functional, with spin. DFT starts from a learned potential's guess (PET-MAD or PET-OMat) where that lies near the starting structure, and from the starting structure too where the guess goes far. A few collinear magnetic orders are tried wherever a moment survives, and the relaxation keeps the starting symmetry unless such an order lowers it. All this is at 0 K, for perfectly ordered crystals, without zero-point energy, spin–orbit coupling, a Hubbard U or long-range dispersion forces."}, "values": {"volume_Å3_per_atom": 15.44, "density_g_per_cm3": 14.99, "formation_energy_eV_per_atom": -0.769, "cohesive_energy_eV_per_atom": 6.11, "band_gap_eV": 0.0, "formation_energy_with_spin_orbit_eV_per_atom": -0.732, "band_gap_with_spin_orbit_eV": 0.0, "magnetic_order": "none"}, "structure": {"cell": {"a": 3.945, "c": 5.952}, "sites": [["Pt", "4d", 0, 0.5, 0.25], ["Si", "2a", 0, 0, 0]], "relaxed_in": "r²SCAN", "starting_structure": "a measured one from the Crystallography Open Database", "before_relaxation": {"space_group": "I4/mmm", "cell": {"a": 3.948, "c": 5.963}, "sites": [["Pt", "4d", 0, 0.5, 0.25], ["Si", "2a", 0, 0, 0]]}}, "measured": ["Measured at an unlisted temperature: a = 3.948 Å and c = 5.963 Å (Zeitschrift für Metallkunde 69, 524, 1978; COD 1539010). The relaxed volume is 0.3% smaller."], "notes_on_the_results": {"notes": ["Relaxed Pt₂Si: space group I4/mmm, 3 atoms in the primitive cell, 15.44 Å³ per atom, 14.99 g/cm³", "Neighbours: Pt has 4 Si at 2.47 Å and 6 Pt (4 at 2.79 and 2 at 2.98 Å). Si has 8 Pt at 2.47 Å [cube]. The shortest Si–Si distance is 3.95 Å.", "Formation energy: −0.769 eV per atom, from fcc Pt (space group Fm-3m) and Si (space group Fd-3m).", "Cohesive energy: 6.11 eV per atom, from free atoms. The elements' own are Pt 5.68, Si 4.67. The calculated values leave out spin–orbit coupling, which lowers the cohesive energy of this crystal by 0.40 eV per atom, to 5.71. That estimate combines the change in its formation energy with those in the elements' own cohesive energies.", "Magnetism: no moments. No lower state came from starting with parallel spins.", "Band gap (r²SCAN): none, so it is a metal. The density of states at the Fermi level, averaged over about 0.1 eV, is 0.23 per eV per atom.", "In r²SCAN it is a metal with spin–orbit coupling and without it. The coupling raises the density of states at the Fermi level by 0.02 per eV per atom, to 0.25.", "In r²SCAN the coupling raises the formation energy by 0.037 eV per atom, to −0.732."]}, "run_times": {"this_calculation": ["r²SCAN single point, 4 runs (3 atoms): from 4 s (9×9×9 k-mesh, light settings) to 6 s (9×9×9 k-mesh, spin-polarised, light settings) on 4 vCPUs (AMD EPYC), summing to 20 s.", "r²SCAN relaxation (3 atoms, 800 k-points, 7 steps): 8 s on 4 vCPUs (AMD EPYC).", "r²SCAN relaxation (3 atoms, 17×17×17 k-mesh, 6 steps): 7 s on 16 vCPUs (AMD EPYC).", "r²SCAN single point with band energies (3 atoms, 10×10×10 k-mesh, bands at 424 k-points): 6 s on 4 vCPUs (AMD EPYC).", "r²SCAN single point with density of states (3 atoms, 15×15×15 k-mesh): 11 s on 4 vCPUs (AMD EPYC).", "r²SCAN+SOC single point with density of states (3 atoms, 15×15×15 k-mesh): 7 s on 16 vCPUs (AMD EPYC).", "Together these used 6.7 vCPU-minutes."]}}